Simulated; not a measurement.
{"formula": "YScSi4CN6", "space_group": "P6_3mc", "property": "piezoelectric response", "method": {"name": "r²SCAN, from the Berry phases and stresses of strained cells, the Born charges and the vibrations at Γ, at 0 K", "program": "dft", "known_error": "In our tests of r²SCAN on three crystals like wurtzite, d₃₃ was 2 to 20% from the measured one, and a soft crystal's coefficients, or those whose electrons' and atoms' parts largely cancel, can be much further off."}, "notes": ["The remaining notes are on the crystal's structure and ground state.", "The gap in r²SCAN is typically 20 to 30% too narrow, by our tests."], "structure": {"cell": {"a": 5.858, "c": 9.842}, "sites": [["Y", "2b", "1/3", "2/3", 0], ["Sc", "2b", "1/3", "2/3", 0.3353], ["Si", "2a", 0, 0, 0.3983], ["Si", "6c", 0.1692, 0.8308, 0.6388], ["C", "2a", 0, 0, 0.2106], ["N", "6c", 0.1587, 0.8413, 0.4619], ["N", "6c", 0.4979, 0.5021, 0.6849]], "relaxed_in": "r²SCAN", "starting_structure": "a calculated one from the Open Quantum Materials Database"}, "values": {"largest_longitudinal_e_C_per_m2": null, "largest_longitudinal_d_pC_per_N": null, "largest_shear_d_pC_per_N": null, "size_of_hydrostatic_d_pC_per_N": null, "largest_longitudinal_g_mV_m_per_N": null, "largest_thickness_coupling_k2_percent": null, "largest_shear_thickness_coupling_k2_percent": null, "largest_clamped_film_e31f_C_per_m2": null, "largest_harvesting_figure_GPa": null, "e_C_per_m2": null, "d_pC_per_N": null}, "ground_state": {"method": "r²SCAN", "program": "dft", "energy_above_hull_meV_per_atom": 36, "magnetic_order": "none"}, "notes_on_the_results": {"notes": ["No reliable coefficients were found. A vibration at Γ is imaginary, at 182i cm⁻¹, so in r²SCAN the crystal would distort, unless zero-point motion or heat holds it. The response to a strain is given only at a minimum. That vibration's kinetic energy is 93% N. Moving the atoms along the vibration at 182i cm⁻¹ would lower the space group to P31c."]}, "run_times": {"this_property": ["r²SCAN DFPT Γ-point phonons, permittivity and Born charges with their ground state (26 atoms, 75 k-points, further k-points of its own for the field's response): 47 s on 16 vCPUs (AMD EPYC)."]}}